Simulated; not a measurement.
{"material": "amorphous SiO₂/largely crystalline HfO₂ with an oxide layer of 75% Nd and 25% Mo", "family": "dipole layers between amorphous silica and largely crystalline hafnia", "design": {"dopant": "Nd", "codopant": "Mo", "share": 25}, "added_cations_1e14_per_cm2": {"Mo": 1.81, "Nd": 5.44}, "method": "Learned potentials made this structure. NEP89 quenched the two films, and PET-MAD relaxed them, and then, with every mass set to 25 u, melted the middle of the stack at 5000 K, held it at 3200 K for 4.5 ps, cooled it to 1400 K in 9 ps and then to 100 K, and relaxed it. r²SCAN in our DFT code at 500 eV (PAW, Γ point, dipole correction) then relaxed it for up to 12 steps, towards 0.12 eV/Å. Atoms tagged 0 stayed where the potentials put them, and those tagged 2 moved as one body. The undoped stacks' and crystalline oxides' values were calculated beforehand in our DFT code, with the same PAW files. A threshold shift is the vacuum step of a blank, which is the same stack with a layer of HfO₂, less this stack's. The learned potential is poor for open 4f shells, so it melted La in place of Nd, and only the DFT relaxation tells the two apart. There Nd is trivalent, with its 4f electrons held in the core, so their levels are left out of the gap.", "check_against_measurements": "This method missed its check: for six elements, differences between mean shifts were 0.32 V off, where 0.25 was allowed and predicting no change gives 0.44. That supports a large change's direction, and not its size. The other quantities are unchecked. No measured shift was compared for Mo. No measured shift was compared for Nd.", "limits": "There is no silicon channel, gate metal or fixed charge, and the layer was put at the interface by hand. The potentials have no explicit long-range electrostatics. PET-MAD's energies favour large dipoles more than r²SCAN's do, so it probably exaggerates differences between layers. The slab's free faces can set its gap. The melt's height is fixed by an assumed volume for each oxide, which the added thickness mostly repeats.", "note": "This is one small glass. Its step scatters from glass to glass by 0.6 to 1.2 V, depending on the layer, so only the mean of many is a prediction. A state's shares are as our DFT code divides it among the atoms, and another division would give other shares.", "caution": "Some of these results are doubtful; see the notes after them.", "zero_of_the_shifts": "The blank only adds HfO₂ to HfO₂, which should shift nothing, yet its vacuum step lies 0.26 ± 0.05 V from that of the stack with no layer, for an unknown cause. So the zero of these shifts is unsure by about that much, and those from the blank were mostly more negative than the measured ones.", "threshold_shift_of_all_cells_V": {"mean": -0.444, "standard_error": 0.076, "cells": 126, "mean_from_the_stack_with_no_layer": -0.181}, "r2SCAN": {"vacuum_step_hafnia_less_silica_eV": -0.691, "slab_gap_eV": 2.536, "highest_filled_state_shares": {"O": 0.95, "Si": 0.0, "Hf": 0.04, "Mo": 0.0, "Nd": 0.0}, "lowest_empty_state_shares": {"O": 0.41, "Si": 0.01, "Hf": 0.01, "Mo": 0.55, "Nd": 0.02}, "threshold_shift_V": -0.999, "largest_force_left_eV_per_angstrom": 0.768, "dopants": {"Mo": {"effective_coordination_number": 4.08, "oxygen_bond_angstrom": 1.786, "share_of_its_oxygens_on_Si": 0.11, "share_of_its_oxygens_on_Hf": 0.22}, "Nd": {"effective_coordination_number": 5.21, "oxygen_bond_angstrom": 2.358, "share_of_its_oxygens_on_Si": 0.44, "share_of_its_oxygens_on_Hf": 0.32}}, "Si_O_Si_bridges": 44, "oxygens_on_one_Si": 9, "O_O_bonds": 0}, "structure_from_the_learned_potentials": {"cell_angstrom": [10.5, 10.5, 30.0], "elements": "O O O O O O O O O Si O O Si Si O Si Si Si O O O O O O O Si O O O O O Si O O O O O O O O O O Si Si Si O Si O O O Si O O O Si Si O O Si Si Si O Si O Si Si O O Si O Si Si O Hf O O O O O O O Hf Hf O O O Hf Hf O Hf O O O Hf Hf O Hf O O O Hf O O O O O O Hf O O O O Hf O O Hf O Hf Hf O O O O Hf O Hf O O O O O Hf O Hf Hf O Hf Hf O Hf O Hf O O O O Mo Nd O O O Mo O O O Nd O Nd O O Nd O O O Nd O Nd", "tags": "10010001001010111010110111011000110111100011001000000010111011111011000022212112122111212112221111111212121121222111112212211211122222122122212211111111111111111111111", "positions_angstrom": [[1.025, 1.383, 10.321], [7.977, 2.748, 6.98], [0.426, 9.484, 7.562], [2.391, 1.886, 14.491], [2.584, 2.646, 5.852], [4.185, 0.449, 6.314], [9.515, 9.741, 5.376], [1.422, 5.721, 9.892], [2.039, 4.202, 7.879], [7.746, 1.691, 8.176], [0.31, 10.141, 12.064], [6.371, 1.012, 7.719], [2.216, 0.505, 9.515], [0.568, 9.525, 5.936], [7.083, 4.455, 15.086], [5.156, 4.57, 9.557], [0.55, 3.936, 13.036], [9.56, 9.828, 8.35], [6.421, 0.01, 10.417], [1.297, 8.131, 5.438], [8.973, 6.095, 10.112], [3.801, 0.362, 9.921], [8.597, 4.931, 5.739], [0.366, 7.542, 11.302], [7.552, 2.294, 9.643], [3.203, 2.854, 13.56], [0.085, 3.268, 6.351], [8.467, 2.023, 15.588], [5.098, 4.674, 11.25], [8.351, 9.051, 7.595], [9.152, 0.88, 8.18], [5.559, 10.349, 6.972], [3.643, 2.351, 12.036], [10.483, 4.949, 11.902], [2.138, 6.81, 7.614], [2.282, 7.4, 16.464], [9.619, 9.346, 9.875], [6.295, 2.199, 11.891], [2.204, 4.166, 13.15], [9.245, 4.48, 8.322], [2.243, 1.184, 8.005], [7.773, 6.522, 7.69], [0.019, 6.046, 10.726], [0.416, 9.079, 10.823], [9.147, 3.828, 6.814], [1.614, 5.299, 5.556], [4.924, 2.967, 11.311], [8.038, 7.598, 5.353], [1.598, 0.23, 5.603], [6.657, 4.666, 8.949], [1.607, 3.85, 6.36], [4.051, 5.562, 8.872], [10.165, 6.702, 6.719], [6.602, 9.758, 5.832], [7.29, 1.302, 10.885], [1.216, 6.734, 6.279], [4.894, 6.061, 14.229], [4.728, 8.481, 10.788], [5.025, 9.738, 9.831], [2.69, 1.112, 6.436], [5.985, 5.6, 15.304], [5.226, 5.239, 16.757], [10.46, 1.175, 11.594], [1.72, 9.464, 9.919], [4.548, 3.8, 17.206], [8.066, 5.465, 8.87], [4.77, 2.974, 9.663], [8.783, 1.112, 11.504], [8.619, 6.443, 6.317], [5.19, 9.317, 8.204], [2.451, 5.576, 8.627], [8.099, 9.102, 5.983], [5.59, 3.946, 22.83], [4.12, 7.446, 24.217], [2.825, 2.199, 24.592], [4.283, 5.64, 20.757], [5.267, 9.196, 24.643], [6.975, 5.709, 20.974], [6.971, 2.161, 20.936], [8.12, 3.947, 22.64], [9.78, 7.544, 18.872], [6.707, 5.696, 23.121], [1.456, 2.199, 23.117], [1.737, 2.22, 21.005], [9.633, 3.891, 18.849], [1.754, 9.228, 20.924], [1.457, 9.198, 23.115], [0.462, 5.749, 19.129], [0.018, 2.196, 24.644], [3.145, 0.487, 20.538], [5.085, 8.837, 14.074], [2.826, 9.201, 24.59], [2.824, 5.702, 24.591], [4.12, 0.446, 24.22], [8.359, 3.938, 20.487], [5.481, 2.473, 17.034], [3.035, 3.954, 20.55], [2.765, 9.888, 15.075], [1.76, 7.411, 19.073], [4.606, 3.343, 14.179], [5.655, 9.171, 19.275], [2.87, 7.448, 22.633], [9.537, 9.202, 20.744], [5.265, 5.695, 24.642], [1.811, 0.608, 19.054], [8.074, 5.699, 24.596], [6.945, 3.968, 19.006], [5.784, 2.095, 19.262], [0.34, 3.948, 22.831], [7.001, 7.446, 18.996], [0.341, 7.448, 22.83], [0.018, 9.198, 24.643], [9.371, 7.447, 24.223], [9.478, 2.165, 20.688], [7.014, 0.426, 18.94], [5.753, 5.775, 19.37], [9.482, 5.694, 20.611], [0.56, 9.151, 19.207], [4.119, 3.945, 24.221], [8.12, 0.448, 22.638], [6.963, 9.211, 20.921], [8.076, 2.199, 24.597], [8.122, 7.446, 22.638], [0.436, 2.232, 19.234], [1.034, 9.607, 17.13], [6.708, 2.198, 23.122], [4.264, 9.217, 20.737], [4.284, 2.245, 20.652], [1.677, 3.933, 19.085], [2.87, 0.448, 22.634], [5.592, 0.448, 22.83], [9.373, 0.446, 24.221], [0.341, 0.448, 22.826], [1.455, 5.699, 23.117], [3.123, 7.418, 20.527], [5.267, 2.196, 24.647], [6.708, 9.197, 23.12], [8.392, 0.393, 20.491], [5.594, 7.446, 22.829], [9.37, 3.947, 24.224], [8.076, 9.2, 24.595], [8.428, 7.482, 20.46], [2.868, 3.948, 22.636], [0.017, 5.698, 24.645], [0.032, 4.332, 14.492], [4.534, 7.416, 19.005], [1.622, 8.587, 15.318], [2.03, 5.321, 15.558], [0.218, 2.404, 12.595], [6.812, 7.039, 15.665], [4.449, 4.013, 18.828], [6.078, 8.728, 15.49], [0.41, 2.061, 17.13], [7.252, 10.029, 15.321], [5.235, 9.119, 16.96], [6.479, 2.145, 14.72], [4.482, 0.452, 18.876], [3.946, 7.142, 12.481], [2.089, 7.431, 13.88], [10.404, 8.936, 14.952], [2.581, 1.107, 16.714], [0.385, 5.484, 17.103], [1.741, 5.689, 20.968], [3.099, 3.56, 16.627], [9.212, 4.006, 16.477], [9.728, 0.347, 18.857], [9.499, 0.175, 16.472]]}, "structure_after_r2SCAN": {"cell_angstrom": [10.5, 10.5, 30.0], "elements": "O O O O O O O O O Si O O Si Si O Si Si Si O O O O O O O Si O O O O O Si O O O O O O O O O O Si Si Si O Si O O O Si O O O Si Si O O Si Si Si O Si O Si Si O O Si O Si Si O Hf O O O O O O O Hf Hf O O O Hf Hf O Hf O O O Hf Hf O Hf O O O Hf O O O O O O Hf O O O O Hf O O Hf O Hf Hf O O O O Hf O Hf O O O O O Hf O Hf Hf O Hf Hf O Hf O Hf O O O O Mo Nd O O O Mo O O O Nd O Nd O O Nd O O O Nd O Nd", "tags": "10010001001010111010110111011000110111100011001000000010111011111011000022212112122111212112221111111212121121222111112212211211122222122122212211111111111111111111111", "positions_angstrom": [[1.014, 1.39, 10.279], [7.977, 2.748, 6.98], [0.426, 9.484, 7.562], [2.582, 1.938, 14.407], [2.584, 2.646, 5.852], [4.185, 0.449, 6.314], [9.515, 9.741, 5.376], [1.402, 5.743, 9.864], [2.039, 4.202, 7.879], [7.746, 1.691, 8.176], [0.314, 10.161, 12.033], [6.371, 1.012, 7.719], [2.231, 0.51, 9.516], [0.568, 9.525, 5.936], [7.285, 4.519, 14.906], [5.171, 4.601, 9.621], [0.551, 3.953, 12.937], [9.56, 9.828, 8.35], [6.433, 0.055, 10.396], [1.297, 8.131, 5.438], [8.96, 6.136, 10.088], [3.811, 0.356, 9.887], [8.597, 4.931, 5.739], [0.349, 7.548, 11.303], [7.573, 2.328, 9.626], [3.196, 2.86, 13.311], [0.085, 3.268, 6.351], [8.626, 2.117, 15.449], [5.108, 4.866, 11.288], [8.351, 9.051, 7.595], [9.152, 0.88, 8.18], [5.559, 10.349, 6.972], [3.475, 2.313, 11.786], [10.437, 4.921, 11.806], [2.138, 6.81, 7.614], [2.473, 7.508, 16.289], [9.623, 9.329, 9.864], [6.374, 2.226, 11.941], [2.201, 4.194, 13.039], [9.245, 4.48, 8.322], [2.243, 1.184, 8.005], [7.773, 6.522, 7.69], [0.009, 6.073, 10.686], [0.424, 9.082, 10.815], [9.147, 3.828, 6.814], [1.614, 5.299, 5.556], [4.931, 3.1, 11.576], [8.038, 7.598, 5.353], [1.598, 0.23, 5.603], [6.657, 4.666, 8.949], [1.607, 3.85, 6.36], [4.051, 5.562, 8.872], [10.165, 6.702, 6.719], [6.602, 9.758, 5.832], [7.29, 1.348, 10.868], [1.216, 6.734, 6.279], [5.077, 6.097, 14.227], [4.824, 8.482, 10.724], [5.052, 9.771, 9.814], [2.69, 1.112, 6.436], [6.287, 5.747, 15.18], [5.641, 5.419, 16.696], [10.458, 1.182, 11.545], [1.724, 9.47, 9.913], [4.758, 4.022, 16.922], [8.066, 5.465, 8.87], [4.881, 3.029, 9.864], [8.795, 1.128, 11.467], [8.619, 6.443, 6.317], [5.19, 9.317, 8.204], [2.451, 5.576, 8.627], [8.099, 9.102, 5.983], [5.821, 4.113, 22.542], [4.351, 7.613, 23.929], [3.056, 2.366, 24.304], [4.502, 5.799, 20.432], [5.498, 9.363, 24.354], [7.192, 5.858, 20.663], [7.18, 2.336, 20.65], [8.35, 4.114, 22.352], [9.987, 7.724, 18.604], [6.938, 5.863, 22.832], [1.687, 2.366, 22.829], [1.952, 2.408, 20.722], [9.834, 4.048, 18.609], [1.988, 9.399, 20.645], [1.688, 9.365, 22.827], [0.659, 5.922, 18.86], [0.249, 2.363, 24.356], [3.364, 0.653, 20.259], [5.473, 8.88, 13.804], [3.056, 9.368, 24.302], [3.054, 5.869, 24.303], [4.351, 0.613, 23.932], [8.547, 4.098, 20.213], [5.59, 2.637, 16.655], [3.24, 4.122, 20.266], [3.284, 10.013, 15.09], [1.963, 7.579, 18.819], [4.751, 3.405, 13.45], [5.881, 9.335, 18.954], [3.101, 7.615, 22.344], [9.765, 9.38, 20.483], [5.496, 5.862, 24.354], [1.986, 0.793, 18.823], [8.305, 5.866, 24.308], [7.154, 4.092, 18.697], [5.974, 2.264, 18.992], [0.571, 4.115, 22.542], [7.218, 7.596, 18.703], [0.572, 7.615, 22.541], [0.249, 9.365, 24.354], [9.602, 7.614, 23.934], [9.685, 2.306, 20.408], [7.179, 0.599, 18.675], [5.964, 5.943, 19.053], [9.693, 5.86, 20.332], [0.774, 9.32, 18.957], [4.35, 4.112, 23.932], [8.351, 0.614, 22.35], [7.19, 9.362, 20.616], [8.307, 2.366, 24.309], [8.352, 7.613, 22.35], [0.645, 2.409, 18.978], [1.383, 9.804, 16.918], [6.938, 2.365, 22.834], [4.497, 9.404, 20.415], [4.507, 2.397, 20.393], [1.894, 4.091, 18.782], [3.101, 0.615, 22.346], [5.823, 0.615, 22.542], [9.604, 0.613, 23.933], [0.572, 0.614, 22.538], [1.686, 5.866, 22.828], [3.353, 7.588, 20.234], [5.498, 2.364, 24.359], [6.939, 9.364, 22.832], [8.596, 0.549, 20.196], [5.825, 7.614, 22.541], [9.601, 4.114, 23.936], [8.307, 9.367, 24.307], [8.642, 7.651, 20.182], [3.098, 4.115, 22.348], [0.248, 5.865, 24.357], [0.072, 4.441, 14.375], [4.743, 7.587, 18.698], [2.02, 8.796, 15.178], [2.052, 5.534, 15.268], [0.235, 2.399, 12.578], [7.218, 7.123, 15.365], [4.614, 4.102, 18.539], [6.522, 8.833, 15.187], [0.643, 2.241, 16.87], [7.708, 10.099, 14.958], [5.726, 9.253, 16.678], [6.694, 2.318, 14.499], [4.632, 0.65, 18.518], [4.26, 7.179, 12.434], [2.414, 7.588, 13.724], [10.85, 9.241, 14.716], [2.85, 1.257, 16.603], [0.501, 5.646, 16.858], [1.967, 5.843, 20.678], [3.382, 3.938, 16.17], [9.376, 4.08, 16.328], [9.899, 0.469, 18.527], [9.845, 0.367, 16.178]]}, "notes_on_the_results": {"known_limit": "Where our DFT code holds a lanthanide's 4f shell in the core, it uses pslibrary's PAW files with an added f projector. That projector was set by agreement with VASP, so a repeat in VASP isn't wholly independent. "}, "run_times": ["melt and quench of 2 cells with the learned potential PET-MAD, 64 runs (167 atoms): 3,159 to 6,174 s each on 4 vCPUs (AMD EPYC).", "r²SCAN relaxation in our DFT code, 128 runs (167 atoms): 173 to 892 s each on 16 vCPUs (AMD EPYC, Intel Xeon).", "HSE06 single point in our DFT code, 4 runs (167 atoms): 528 to 905 s each on 16 vCPUs (AMD EPYC)."]}